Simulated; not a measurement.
{"property": "core-level binding energies and their shifts (XPS)", "surface": "α-cristobalite SiO₂(101) with 4.9 single silanols per nm²", "species": "What this step leaves on the surface.", "step": "Co-reactant's ligand exchange, on α-cristobalite SiO₂(101) with 4.9 single silanols per nm²: first RuCp₂ binds at O–H and loses Cp as CpH; and in this step N₂H₄ replaces the grafted group's Cp with NHNH₂, releasing CpH", "equation": "O–Ru(C₅H₅)* + N₂H₄ → O–Ru(NHNH₂)* + CpH", "notation": "A star marks what is bound to the surface. The atoms before a grafted atom count the surface's hydrogens that its ligands have taken, and it may be bonded to more. Cp is cyclopentadienyl.", "molecules": ["RuCp₂, bis(cyclopentadienyl)ruthenium", "N₂H₄, hydrazine", "CpH, cyclopentadiene"], "structure_from": "r²SCAN+rVV10 in our DFT code relaxed it, after a search with a learned potential. In that functional the step's energy is +1.66 eV, where a negative one is downhill. That doesn't show that the step occurs, and the product may have lower forms.", "series": ["Core levels after a step on α-cristobalite SiO₂(101) with 4.9 single silanols per nm²: first M(C₅H₅)₂ binds at O–H and loses Cp as CpH; and in this step N₂H₄ replaces the grafted group's Cp with NHNH₂, releasing CpH, changing the central atom M", "Core levels after a step on α-cristobalite SiO₂(101) with 4.9 single silanols per nm²: first RuCp₂ binds at O–H and loses Cp as CpH; and in this step HY replaces the grafted group's Cp with Y, releasing CpH, changing the molecule HY"], "slab": "The slab was cut from the bulk crystal, with two sheets of tetrahedra. Its lowest layers are held at the bulk's places, and their cut bonds are capped with H. Its top was annealed with the learned potential PET-MAD-S 1.6, and r²SCAN+rVV10 then chose among several forms. Here its cell has 64 O, 32 Si, 18 H, Ru and 2 N in all, on 1.63 nm², which makes 0.61 of the added species per nm².", "definition": "A binding energy is the energy that takes one electron out of that atom's core shell, with the other electrons relaxed and the nuclei held, as in the main line of an X-ray photoelectron spectrum (XPS). It counts from the clean face's vacuum level, with the substrate's own lines held where they are on the clean face, as spectra are aligned in practice. A measured spectrum counts from the sample's Fermi level, and so lies several eV lower, so it's the distances between the lines here, the substrate's included, that compare with one. A shift is this line less the other, so that a positive one is a higher binding energy. Its initial-state part is the change in the depth of the shell's Kohn–Sham level without a hole, and its final-state part is the rest, which is negative where the hole is better screened. Satellites, multiplets and vibrations are left out.", "method": "Plane-wave PAW DFT in VASP 6.6.1, in r²SCAN, HSE06 and PBEsol, all on that one structure, with a cutoff of 450 eV, real-space projectors, Gaussian smearing of 0.05 eV, the Γ point, and the Coulomb kernel cut off across the vacuum. The PAW files are O, Si_GW, H, Ru and N_GW. Each energy is the difference of two self-consistent total energies, with and without the hole (ΔSCF). The hole is spherical and has no spin, and the rest of the core is frozen. The runs are spin-polarised, with the total moment held at 2 μB. The electron leaves the slab. Our own classical correction turns the thin slab, with a hole in every cell, into a thick solid with one hole. It treats the hole as a charge in a layered dielectric (after Komsa and Pasquarello, Phys. Rev. Lett. 110, 095505, 2013), whose permittivity is the slab's own answer to a field in r²SCAN. With a hole the bands' fillings are held, with few or no empty bands, so VASP's warnings of too few bands and of their order are expected. The energy is minimised until a step gains under 3 meV, or for at most 21 steps (twice, if those still gain over 30), in PBEsol from the ground state's orbitals, and then in each other functional from the last one's. That aims at the state which grows out of the ground state, though where the hole pulls an empty level down, electrons can drift into it. Charges are Bader's, from critic2, and count the hole's own. They're only a rough guide to a shift, since a hole makes its atom's basin swell, and the border between two atoms of one element moves easily. So a species' gain of Bader electrons overstates what the hole draws from the slab, most of all where its atom is bonded to the surface. A bond here is a distance within about 0.4 Å of the sum of two covalent radii.", "scale": "The calculation gives only differences, so each functional is made to match one measured line of each element, which no shift depends on: Ru 3d5/2 at 280 eV from the Fermi level in ruthenium (as given by the X-Ray Data Booklet), with HSE06 made to match r²SCAN on RuCp2 gas instead; N 1s at 405.52 eV in NH3 gas (as given by Jana and Herbert, 2023); O 1s at 539.9 eV in H2O gas (as given by Ozaki et al., 2016); Si 2p3/2 at 107.1 eV in SiH4 gas (our estimate from the 107.3 eV that Ozaki et al., 2016 give for Si 2p, which we take for the doublet's centre). ", "known_errors": "Our lab check was on OH, water and small molecules on oxides, half of them on TiO₂. r²SCAN missed 14 measured shifts between two lines of one element in one sample by 0.30 eV on average, or 11% of their mean size (HSE06 by 0.31 eV and PBEsol by 0.29 eV), and by 1.1 at most, and had the right sign in 14 of the 14 of 0.2 eV or more. It missed 4 distances between lines of unlike elements by 0.34 eV on average, or 0.16% (HSE06 by 0.26 eV and PBEsol by 0.53 eV), and by 0.5 at most. That met our own marks. It had no case like this one, with such a species on this sort of substrate, so these values' errors may be larger. A transition metal's own line in a compound is less sure: r²SCAN missed 6 measured shifts of Ti, Cr, Fe and Co between gases by 0.45 eV on average, or 18% (HSE06 by 0.30 eV). The scale of Ru is set in a metallic crystal, and carries over to other materials less well. On such scales r²SCAN's binding energies of gases were off from measurements by -0.1 to +0.1 eV for Sn, -1.2 to -0.3 eV for Ti, -1.1 to -0.3 eV for Cr, +0.3 to +0.4 eV for Fe and +0.2 to +0.9 eV for Co (at most 0.3%), and no other element was tested. A distance between such a line and another element's has that error too, and shifts between like compounds should be surer. On the molecules by which we chose the PAW files, r²SCAN's shifts differed on average from those of all-electron PySCF, whose whole core relaxes, by 0.34 eV for Ru (5%; 3 molecules; 0.07 eV in the final-state part alone), 0.04 eV for N (1%; 8 molecules; 0.02 eV in the final-state part alone), 0.03 eV for O (2%; 8 molecules; 0.05 eV in the final-state part alone) and 0.18 eV for Si (7%; 6 molecules; 0.11 eV in the final-state part alone). In tests on a few insulators and semiconductors, a line moved by 0.03 eV on average and 0.16 at most with the holes twice as far apart, at the same coverage (21 holes, in PBEsol); by 0.03 eV on average and 0.10 at most with a thicker slab (9 holes, in PBEsol); by 0.01 eV on average and 0.08 at most with a finer k-mesh (15 holes, in PBEsol); by 0.03 eV on average and 0.13 at most with a cutoff of 600 eV and exact projectors (9 holes, in r²SCAN). Between our thin slabs of one compound, the distance of the substrate's own lines from each other varies by up to about 0.4 eV (0.7 in SrTiO₃). No shift of a surface species from a free molecule was checked against measurements, and such a one also has the error of the face's vacuum level. The lines are for this coverage, and include the field of the species in the other cells. In three PBEsol tests outside metals, a quarter of the coverage moved a line by 0.14 to 0.37 eV, or 14 to 27% of the species' change to the vacuum level. A line also depends on its structure: bonds 0.02 Å shorter moved one molecule's Hf 4f by 0.22 eV.", "substrate": {"about": "Its own lines are of a hole on one atom near the clean slab's middle, which is only 4 Å under its outermost atoms, moved by their initial-state shifts to the mean of that element's atoms there.", "binding_energy_eV": {"Si 2p3/2": {"r²SCAN": 108.64, "HSE06": 108.69, "PBEsol": 108.4}, "O 1s": {"r²SCAN": 537.97, "HSE06": 537.95, "PBEsol": 537.94}}, "electronic_permittivity_in_the_slab's_middle_in_r²SCAN": 2.2, "change_of_the_vacuum_level_from_the_clean_face's_in_r²SCAN_eV": -0.76}, "lines": [{"line": "Ru 3d5/2", "atom": "Ru1", "which_is": "Ru in H3N2Ru, bonded to 2 N, and to 2 O of the surface", "atoms_like_it_with_itself": 1, "bond_lengths_ang": {"N": [2.03, 2.03], "surface O": [2.07, 2.21]}, "height_over_the_clean_face's_outermost_heavy_atom_ang": 0.5, "doubt": "The atom has a moment, so its measured line is split by the hole's spin, and this is only about the mean of those parts.", "binding_energy_eV": {"r²SCAN": 286.97, "HSE06": 287.24, "PBEsol": 286.56}, "shifts": [{"from": "free RuCp2's Ru bonded to 10 C", "eV": {"r²SCAN": 1.21, "HSE06": 1.48, "PBEsol": 0.85}, "initial-state_part_in_r²SCAN_eV": 0.98, "final-state_part_in_r²SCAN_eV": 0.23}], "in_r²SCAN": {"bader_charge_without_and_with_the_hole_e": [0.92, 0.97], "species'_gain_of_bader_electrons_with_the_hole": 0.53, "moment_without_and_with_the_hole_muB": [1.76, 1.44], "correction_for_the_hole's_images_already_included_eV": 2.08}}, {"line": "N 1s", "atom": "N2", "which_is": "N in H3N2Ru, bonded to 2 H, N and Ru", "atoms_like_it_with_itself": 1, "bond_lengths_ang": {"H": [1.02, 1.02], "N": [1.42], "Ru": [2.03]}, "height_over_the_clean_face's_outermost_heavy_atom_ang": 1.3, "binding_energy_eV": {"r²SCAN": 407.39, "HSE06": 407.42, "PBEsol": 407.41}, "shifts": [{"from": "free N2H4's N bonded to 2 H and N", "eV": {"r²SCAN": 1.43, "HSE06": 1.42, "PBEsol": 1.41}, "initial-state_part_in_r²SCAN_eV": 3.27, "final-state_part_in_r²SCAN_eV": -1.84}], "in_r²SCAN": {"bader_charge_without_and_with_the_hole_e": [-0.8, -0.96], "species'_gain_of_bader_electrons_with_the_hole": 0.25, "correction_for_the_hole's_images_already_included_eV": 2.14}}, {"line": "N 1s", "atom": "N3", "which_is": "N in H3N2Ru, bonded to H, N and Ru", "atoms_like_it_with_itself": 1, "bond_lengths_ang": {"H": [1.02], "N": [1.42], "Ru": [2.03]}, "hydrogen_bonds": ["accepted from O, 1.68 Å from the H"], "height_over_the_clean_face's_outermost_heavy_atom_ang": 1.6, "binding_energy_eV": {"r²SCAN": 405.34, "HSE06": 405.37, "PBEsol": 405.46}, "shifts": [{"from": "free N2H4's N bonded to 2 H and N", "eV": {"r²SCAN": -0.62, "HSE06": -0.63, "PBEsol": -0.54}, "initial-state_part_in_r²SCAN_eV": 1.54, "final-state_part_in_r²SCAN_eV": -2.16}], "in_r²SCAN": {"bader_charge_without_and_with_the_hole_e": [-0.75, -0.8], "species'_gain_of_bader_electrons_with_the_hole": 0.3, "correction_for_the_hole's_images_already_included_eV": 2.16}}, {"line": "O 1s", "atom": "O4", "which_is": "surface O bonded to H and Si, and to Ru of the species", "atoms_like_it_with_itself": 1, "bond_lengths_ang": {"H": [0.96], "Si": [1.67], "species Ru": [2.21]}, "height_over_the_clean_face's_outermost_heavy_atom_ang": 0.1, "binding_energy_eV": {"r²SCAN": 539.76, "HSE06": 539.78, "PBEsol": 539.66}, "shifts": [{"from": "the substrate's own line", "eV": {"r²SCAN": 1.78, "HSE06": 1.83, "PBEsol": 1.72}, "initial-state_part_in_r²SCAN_eV": 1.55, "final-state_part_in_r²SCAN_eV": 0.23}], "in_r²SCAN": {"bader_charge_without_and_with_the_hole_e": [-1.43, -0.86], "correction_for_the_hole's_images_already_included_eV": 2.04}}, {"line": "O 1s", "atom": "O5", "which_is": "surface O bonded to Si, and to Ru of the species", "atoms_like_it_with_itself": 1, "bond_lengths_ang": {"Si": [1.6], "species Ru": [2.07]}, "hydrogen_bonds": ["accepted from O, 2.16 Å from the H"], "height_over_the_clean_face's_outermost_heavy_atom_ang": -0.4, "binding_energy_eV": {"r²SCAN": 535.99, "HSE06": 535.94, "PBEsol": 536.13}, "shifts": [{"from": "the substrate's own line", "eV": {"r²SCAN": -1.99, "HSE06": -2.01, "PBEsol": -1.81}, "initial-state_part_in_r²SCAN_eV": -1.1, "final-state_part_in_r²SCAN_eV": -0.89}], "in_r²SCAN": {"bader_charge_without_and_with_the_hole_e": [-1.44, -0.85], "correction_for_the_hole's_images_already_included_eV": 2.01}}], "agreement_of_the_functionals": {"shifts_whose_sign_they_agree_on": 5, "shifts_whose_sign_they_disagree_on": 0, "their_mean_span": "0.21 eV, or 15% of the shifts' mean size"}, "clean_face's_top_atoms'_binding_energies_in_r²SCAN_eV": ["O bonded to H and Si, 0.3 Å deep: 538.52", "O bonded to 2 Si, 1.3 Å deep: 538.13", "O bonded to 2 Si, 1.9 Å deep: 538.04", "O bonded to 2 Si, 2.9 Å deep: 537.98"], "structure": {"about": "In Å, with z along the outward normal. The atoms with lines are numbered, and the rest of the species and the slab's nearest atoms follow.", "cell_ang": [[12.857, 0.0, 0.0], [-2.052, 12.692, 0.0], [0.0, 0.0, 21.0]], "atoms": ["Ru1 0.00 0.00 0.00", "N2 -0.74 -1.74 0.74", "N3 0.64 -1.62 1.05", "O4 1.71 1.32 -0.47", "O5 -1.47 1.10 -0.97", "H 0.72 -1.47 2.05", "H -0.95 -2.51 0.11", "H -1.37 -1.75 1.54", "H 2.23 1.68 0.26", "Si -1.79 0.36 -2.35", "Si 1.99 1.95 -1.98", "H 1.75 -2.23 -0.05", "H -1.79 3.21 -0.59", "O -2.12 -3.36 -1.82", "O 0.66 2.77 -2.36", "O -1.27 1.31 -3.58", "O 3.27 2.93 -1.85", "O -0.95 -1.04 -2.43", "O 2.21 0.74 -3.01", "O 2.40 -2.44 -0.78", "O -3.32 -0.09 -2.62", "Si -1.06 -2.61 -2.80", "O 0.39 -3.24 -2.45", "O -2.04 4.15 -0.59", "Si -0.50 2.73 -3.49", "O -1.53 3.93 -3.17"]}, "run_times": ["the ground state of a slab in VASP, in PBEsol and then r²SCAN and then HSE06, with its answer to a field (117 atoms): 4,522 s on 16 vCPUs (AMD EPYC).", "a core hole of a slab in VASP, in PBEsol and then r²SCAN and then HSE06, 5 runs (117 atoms): 987 to 1,473 s each on 16 vCPUs (AMD EPYC, Intel Xeon)."]}